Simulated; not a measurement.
{"formula": "NbSb3(PO4)6", "space_group": "R3", "property": "effective masses", "method": {"name": "r²SCAN without spin–orbit coupling or phonons, as the bare bands' conductivity masses, averaged over each edge's carriers at 300 K", "program": "The DFT code and BoltzTraP2 26.3.1", "known_error": "We have no test on bands as narrow as its holes', whose masses depend strongly on the functional, and whose real carriers often hop as small polarons, while in our tests the electrons' masses of 12 semiconductors were 8% off HSE06's."}, "notes": ["A carrier's mass is the harmonic mean over directions.", "The distance to the next band is the least at one k-point, among the states within 0.1 eV of the edge.", "Coordinates of k are in the reciprocal axes of the conventional cell.", "The remaining notes are on the crystal's structure and ground state.", "The gap in r²SCAN is typically 20 to 30% too narrow, by our tests."], "structure": {"cell": {"a": 8.567, "c": 22.251}, "sites": [["Nb", "3a", 0, 0, -0.0004], ["Sb", "3a", 0, 0, 0.2147], ["Sb", "3a", 0, 0, 0.4988], ["Sb", "3a", 0, 0, 0.7181], ["P", "9b", 0.0528, 0.6769, 0.2777], ["P", "9b", 0.0801, 0.3839, 0.7778], ["O", "9b", 0.0029, 0.1783, 0.7737], ["O", "9b", 0.0306, 0.8177, 0.9551], ["O", "9b", 0.0657, 0.8452, 0.5613], ["O", "9b", 0.0824, 0.8686, 0.2663], ["O", "9b", 0.1583, 0.7005, 0.3369], ["O", "9b", 0.1628, 0.3944, 0.1184], ["O", "9b", 0.1883, 0.4648, 0.7198], ["O", "9b", 0.2131, 0.4462, 0.8322]], "relaxed_in": "r²SCAN", "starting_structure": "a calculated one from the Alexandria database"}, "values": {"electron_mass_mₑ": 0.78, "electron_masses_by_direction_mₑ": {"in the ab plane": 0.74, "along c": 0.86}, "electron_density_of_states_mass_mₑ": 0.75, "effective_density_of_conduction_states_at_300_K_per_cm3": 1.6e+19, "conduction_bottom_at": "Γ", "distance_to_the_next_conduction_band_eV": 0.5, "hole_mass_mₑ": 9.2, "hole_masses_by_direction_mₑ": {"in the ab plane": 10, "along c": 7.7}, "hole_density_of_states_mass_mₑ": 9.4, "effective_density_of_valence_states_at_300_K_per_cm3": 7.2e+20, "valence_top_at": "zone-boundary point k = (0.5, 0, 0.5)", "distance_to_the_next_valence_band_eV": 1.59}, "ground_state": {"method": "r²SCAN", "program": "dft", "energy_above_hull_meV_per_atom": 2, "magnetic_order": "none"}, "run_times": {"this_property": ["r²SCAN single point with band energies, 5 runs (34 atoms, 25 k-points): from 14 s (bands at 23 k-points) to 2.1 min (bands at 320 k-points) on 16 vCPUs (AMD EPYC), summing to 6.0 min.", "BoltzTraP2, band interpolation and Boltzmann transport (34 atoms, 2 bands, 239 irreducible k-points): 3 s on 4 vCPUs (AMD EPYC).", "Together these used 97 vCPU-minutes."]}}